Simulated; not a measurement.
{"material": "amorphous HfSiO₄", "defect": "B in place of Si", "method": "These results are calculated by density functional theory, in the hybrid HSE06 unless a key names another functional. The film is modelled by 6 periodic cells, with no surface, which were chosen from 8 for a low energy, a wide gap and few dangling bonds. First the learned potential PET-MAD-S 1.6 quenched them from the melt at about 70 K/ps, with springs to keep hot anions from pairing. r²SCAN then aged each by keeping whichever of over 100 local disturbances lowered it, and r²SCAN+rVV10 relaxed it to zero stress. Plain r²SCAN then relaxed its atoms once more. Each site is a random Si atom of a cell. The film only relaxes about the defect, and isn't melted or annealed with it, so an impurity that was there during growth may be bonded otherwise. Our plane-wave PAW DFT code relaxed each charge at fixed volume and spin, first in r²SCAN (500 eV) from distorted starts and from the neighbouring charges' structures, and then in HSE06 (450 eV) from the best of those, at Γ. Spin–orbit coupling and zero-point motion are left out. Charged cells have Kumagai and Oba's correction, and vertical levels that of Gake et al., both in our own code, with the film's dielectric constants from perturbation theory in r²SCAN, at Γ in one to three of its cells.", "known_error": "In our tests, mostly on vacancies, H and main-group guests in oxides and nitrides, a site's thermodynamic level in HSE06 moved by 0.05 eV in VASP at the same structures (root mean square), by 0.2 in a cell four times as large, and by 0.2 with 60% more starts, which moved a mean of six sites by 0.1. Most hardly moved, and a few by 1 eV or more. Those starts moved HSE06's vertical levels by 0.4 eV, and formation energies in both HSE06 and r²SCAN by 0.2, apart from two sites in Si₃N₄. Where we compared them, HSE06's gaps of such cells lay from about 1.5 eV under measured ones (SiO₂ and AlN) to about 1 over (Nb₂O₅), so whether a level near an edge is in a real film's gap isn't settled.", "check_against_measurements": "In HSE06, eleven vertical levels in amorphous oxides were 0.9 eV from measured absorption, photoemission and detrapping energies (root mean square), which misses our bar of 0.6, though an absorption also has the attraction that these leave out. The error in a change was 1.2 eV, against 2.1 for predicting none. HSE06's thermodynamic levels in two silicate glasses failed against redox potentials in melts: under 80% of pairs were in order, and changes were worse than predicting none. A melt compensates each charge and these cells don't, and the errors follow the defect's charge, by about 1 eV for each unit.", "definitions": "A level is the Fermi level at which two relaxed charges are equal in energy, whatever barrier lies between them. A vertical level keeps the atoms of its first charge, and has no attraction between electron and hole. Each method's edges are its own highest filled and lowest empty levels of the same cell with nothing added. They can be tail states, and they and the film's own traps can lie on the miscoordinated atoms that a fast quench leaves. U is the level at which a charge gains an electron less that at which it loses one. It is given only at sites where every carrier is on or beside the defect, and the spin on the B changes in both steps with no bond between anions made or broken, so its mean needn't be the difference of the mean levels. A carrier counts as spread if under about half of it lies in a sphere of 15 atoms' volume. So small a cell can't hold a shallow, hydrogen-like state. A state with no unpaired electron is spin-restricted. Each method has its own state of each charge, which is the lowest that it found, except that one with a spread carrier has to be 0.7 eV lower to count, and one with a carrier trapped elsewhere 0.5 eV. Charges that weren't tried can be lower, as the film itself can trap further carriers. A bond is any contact within 0.45 Å of the covalent radii's sum that no third atom bridges at over 80°. Formation energies have the Fermi level at the method's own valence edge, and exchange atoms with α-rhombohedral B and Si. They leave out what the glass itself gained, where undoing the defect shows a gain. If the B held all the change, its formal valence would be the charge plus 4. An atom's spin or share is that in its Voronoi cell.", "charges_tried": ["0", "−1"], "site": "2 of 6", "place_angstrom": [10.17, 1.27, 9.29], "bonds_of_the_Si_that_was_there_in_r2scan": "O at 1.61, O at 1.61, O at 1.64, O at 1.65 Å", "the_host_cells_atoms_by_number_of_bonds_in_r2scan": {"Hf": {"5": 3, "6": 8, "7": 5, "8": 2}, "O": {"2": 35, "3": 32, "4": 5}, "Si": {"4": 18}}, "structure_before_relaxing_made_from_the_r2scan_host": {"lattice_angstrom": [[11.216, -0.168, -0.146], [-0.168, 11.274, -0.493], [-0.139, -0.49, 11.715]], "positions_angstrom": {"Hf1": [1.93, 1.25, 8.39], "Hf2": [2.91, 9.06, 1.54], "Hf3": [10.09, 8.39, 4.92], "Hf4": [0.16, 4.84, 1.02], "Hf5": [9.53, 5.81, 10.0], "Hf6": [2.87, 10.13, 9.76], "Hf7": [6.29, 4.38, 2.33], "Hf8": [3.73, 6.86, 9.02], "Hf9": [10.75, 9.46, 1.72], "Hf10": [5.75, 0.67, 1.84], "Hf11": [1.45, 8.65, 7.02], "Hf12": [9.83, 2.53, 3.53], "Hf13": [9.43, 9.12, 8.58], "Hf14": [6.83, 5.53, 8.17], "Hf15": [1.08, 7.36, 10.75], "Hf16": [6.08, 7.21, 0.32], "Hf17": [0.97, 0.13, 5.03], "Hf18": [6.47, 8.53, 9.3], "O19": [9.74, 5.62, 2.14], "O20": [7.27, 0.01, 6.18], "O21": [1.06, 9.47, 5.3], "O22": [1.35, 10.7, 2.19], "O23": [5.61, 6.73, 10.04], "O24": [9.31, 8.12, 2.23], "O25": [11.22, 6.27, -0.28], "O26": [7.49, 9.39, 7.6], "O27": [4.58, 8.04, 1.12], "O28": [2.6, 1.83, 1.89], "O29": [9.45, 2.21, 8.17], "O30": [4.78, 4.81, 3.42], "O31": [7.71, 4.03, 3.76], "O32": [6.89, 4.81, 6.34], "O33": [3.09, 2.79, 7.92], "O34": [0.94, 1.02, 6.74], "O35": [7.64, 3.45, 0.33], "O36": [2.51, 5.75, 4.5], "O37": [10.19, -0.3, 8.95], "O38": [7.93, 9.89, 9.94], "O39": [8.47, 1.25, 4.09], "O40": [7.17, 4.47, 9.86], "O41": [9.7, 3.88, 11.03], "O42": [3.83, 0.64, 9.33], "O43": [7.16, 6.43, 2.04], "O44": [5.62, 9.14, 5.75], "O45": [0.48, 1.97, 9.48], "O46": [6.55, 2.37, 5.43], "O47": [9.89, 2.95, 1.48], "O48": [4.76, 4.96, 8.35], "O49": [11.25, 4.01, 7.08], "O50": [0.69, 6.78, 6.68], "O51": [2.0, 0.77, -0.49], "O52": [8.05, 7.11, 8.97], "O53": [5.71, 2.35, 10.27], "O54": [11.26, 1.35, 3.76], "O55": [1.95, -0.84, 8.53], "O56": [7.51, 0.28, 1.08], "O57": [3.42, 7.96, 6.87], "O58": [9.55, 10.2, 0.39], "O59": [0.28, 7.05, 3.86], "O60": [8.51, 6.8, -0.02], "O61": [8.97, 4.82, 8.13], "O62": [2.76, 0.8, 4.42], "O63": [4.92, 6.66, 5.15], "O64": [4.0, 4.26, 5.93], "O65": [10.4, 7.92, 9.88], "O66": [4.52, 8.95, 9.31], "O67": [2.79, 6.28, 10.58], "O68": [2.41, 8.95, 11.32], "O69": [0.91, 8.43, 1.08], "O70": [9.02, 3.35, 5.86], "O71": [3.8, 10.9, 1.83], "O72": [0.2, 5.91, 9.16], "O73": [5.77, 7.29, 7.58], "O74": [6.1, 0.27, 3.76], "O75": [1.98, 8.13, 9.0], "O76": [10.45, 9.96, 3.64], "O77": [1.57, 5.7, 2.08], "O78": [9.32, 1.36, 10.7], "O79": [4.89, 0.57, -0.14], "O80": [2.42, 5.34, 7.86], "O81": [9.3, 6.49, 4.73], "O82": [10.82, 4.25, 3.93], "O83": [3.54, 2.85, -0.38], "O84": [6.97, 9.04, -0.13], "O85": [8.25, 8.99, 5.14], "O86": [5.72, 2.57, 1.97], "O87": [-0.79, 8.85, 7.06], "O88": [5.74, 5.06, 0.31], "O89": [2.63, 7.98, 3.17], "O90": [1.11, 3.29, 0.37], "Si91": [7.08, 0.92, 4.85], "Si92": [2.23, 2.15, 0.32], "Si93": [10.29, 5.73, 3.76], "Si94": [9.19, 3.06, 0.0], "Si95": [7.47, 3.69, 5.36], "Si96": [4.91, 7.8, 6.26], "Si97": [8.21, -0.95, 0.35], "Si98": [8.7, 6.79, 1.59], "Si99": [3.6, 4.21, 7.48], "Si100": [6.42, 3.61, 10.97], "Si101": [4.05, 5.35, 4.75], "Si102": [7.13, 9.71, 6.02], "Si103": [1.81, 6.64, 3.36], "Si104": [4.61, 1.87, -1.09], "Si105": [2.7, 0.56, 2.85], "Si106": [0.77, 5.55, 7.69], "Si107": [9.69, 3.58, 7.34], "B108": [10.17, 1.27, 9.29]}}, "gap_in_hse06_ev": 6.01, "gap_in_r2scan_ev": 4.84, "levels": [{"charges": "0/−1", "above_valence_edge_in_hse06_ev": 1.92, "below_conduction_edge_in_hse06_ev": 4.09, "above_valence_edge_in_r2scan_ev": 1.16, "notes_on_hse06": ["Here the spin changes on the atoms beside the B, and hardly on the B itself."]}], "vertical_levels": [{"from_charge": "0", "to_charge": "−1", "above_valence_edge_in_hse06_ev": 3.61, "below_conduction_edge_in_hse06_ev": 2.4}, {"from_charge": "−1", "to_charge": "0", "above_valence_edge_in_hse06_ev": 0.47, "below_conduction_edge_in_hse06_ev": 5.54}], "states_in_hse06": [{"charge": "0", "unpaired_electrons": 1, "carriers": "on or beside the defect", "lowest_of_the_charges_tried_at_fermi_levels": "below 1.92 eV", "formation_energy_in_r2scan_ev": 3.78, "bonds_of_the_added_B": "O at 1.44, O at 1.46, O at 1.46, O at 1.49 Å", "atoms_with_most_spin": [{"atom": "O45", "spin": 0.77, "from_the_added_atom_angstrom": 1.5, "bonds": "B at 1.49, Hf at 2.19 Å"}, {"atom": "O29", "spin": 0.19, "from_the_added_atom_angstrom": 1.5, "bonds": "B at 1.46, Si at 1.61 Å"}], "unpaired_electrons_tried_in_either_method": [1], "starts": {"HSE06": 3, "r²SCAN": 9}, "largest_force_ev_per_angstrom": 0.036, "relaxed_positions_of_atoms_that_moved_over_0.15_angstrom": {"Hf1": [1.74, 1.27, 8.6], "Hf3": [10.12, 8.13, 5.08], "Hf4": [0.15, 4.95, 0.89], "Hf5": [9.36, 5.65, 10.01], "Hf6": [3.05, 10.18, 9.72], "Hf9": [10.78, 9.42, 1.88], "Hf11": [1.61, 8.8, 7.0], "Hf12": [9.92, 2.35, 3.36], "Hf13": [9.7, 9.68, 8.52], "Hf15": [0.97, 7.59, 10.67], "Hf17": [1.15, 0.11, 5.14], "Hf18": [6.66, 8.49, 9.28], "O20": [7.47, -0.16, 6.0], "O21": [1.81, 9.69, 5.33], "O25": [11.12, 6.39, -0.39], "O26": [7.65, 9.47, 7.61], "O27": [4.65, 8.17, 1.07], "O28": [2.32, 1.75, 1.7], "O29": [9.66, 2.19, 8.15], "O30": [4.71, 4.7, 3.54], "O32": [6.78, 4.62, 6.4], "O33": [2.79, 2.93, 8.15], "O37": [10.66, 0.17, 8.96], "O38": [8.13, 9.89, 9.95], "O39": [8.45, 1.23, 3.92], "O42": [3.84, 0.78, 9.27], "O45": [0.2, 2.52, 9.53], "O46": [6.57, 2.19, 5.42], "O47": [10.0, 2.83, 1.35], "O48": [4.61, 5.01, 8.4], "O49": [11.16, 4.22, 7.01], "O50": [0.56, 7.01, 6.59], "O51": [1.92, 1.11, -0.9], "O52": [8.02, 6.95, 9.06], "O54": [11.2, 1.04, 3.69], "O57": [3.52, 7.89, 6.97], "O58": [9.53, 10.22, 0.6], "O61": [8.86, 4.72, 8.14], "O62": [2.73, 1.03, 4.29], "O64": [3.8, 4.25, 6.05], "O65": [10.68, 8.58, 9.77], "O67": [2.68, 6.46, 10.64], "O68": [2.33, 9.2, 11.3], "O72": [-0.05, 6.22, 9.06], "O73": [5.91, 7.25, 7.58], "O74": [6.14, 0.15, 3.67], "O75": [2.1, 8.25, 8.99], "O76": [10.73, 9.65, 3.9], "O78": [9.34, 1.42, 10.48], "O80": [2.25, 5.51, 7.9], "O81": [9.34, 6.23, 4.79], "O82": [10.84, 4.07, 3.86], "O85": [8.28, 8.69, 5.21], "O87": [-0.59, 9.21, 6.97], "O90": [1.16, 3.49, 0.15], "Si91": [7.12, 0.81, 4.75], "Si92": [2.2, 2.29, 0.17], "Si93": [10.31, 5.56, 3.75], "Si99": [3.37, 4.29, 7.6], "Si102": [7.23, 9.59, 6.01], "Si106": [0.62, 5.78, 7.65], "B108": [10.21, 1.49, 9.3]}}, {"charge": "−1", "unpaired_electrons": 0, "lowest_of_the_charges_tried_at_fermi_levels": "above 1.92 eV", "formation_energy_in_r2scan_ev": 4.94, "correction_included_in_hse06_ev": 0.26, "bonds_of_the_added_B": "O at 1.43, O at 1.47, O at 1.48, O at 1.53 Å", "unpaired_electrons_tried_in_either_method": [0], "starts": {"HSE06": 1, "r²SCAN": 7}, "largest_force_ev_per_angstrom": 0.043, "relaxed_positions_of_atoms_that_moved_over_0.15_angstrom": {"Hf1": [1.7, 1.32, 8.6], "Hf3": [10.07, 8.18, 5.03], "Hf5": [9.37, 5.64, 10.01], "Hf11": [1.55, 8.79, 7.02], "Hf12": [9.92, 2.39, 3.4], "Hf13": [9.66, 9.67, 8.52], "Hf15": [0.95, 7.57, 10.67], "Hf17": [1.14, 0.13, 5.15], "Hf18": [6.62, 8.49, 9.28], "O20": [7.41, -0.12, 6.03], "O21": [1.73, 9.66, 5.34], "O25": [11.11, 6.38, -0.37], "O28": [2.46, 1.76, 1.74], "O32": [6.79, 4.66, 6.38], "O33": [2.88, 2.9, 8.11], "O37": [10.53, 0.13, 8.86], "O38": [8.09, 9.88, 9.95], "O45": [0.3, 2.36, 9.48], "O47": [9.98, 2.86, 1.39], "O49": [11.14, 4.18, 7.05], "O50": [0.57, 6.96, 6.62], "O51": [1.97, 1.0, -0.79], "O52": [8.01, 6.96, 9.07], "O54": [11.24, 1.11, 3.69], "O58": [9.52, 10.2, 0.58], "O62": [2.77, 0.97, 4.32], "O64": [3.82, 4.28, 6.03], "O65": [10.68, 8.58, 9.77], "O67": [2.68, 6.43, 10.64], "O68": [2.35, 9.14, 11.3], "O72": [-0.04, 6.19, 9.08], "O76": [10.69, 9.71, 3.87], "O78": [9.43, 1.39, 10.52], "O80": [2.26, 5.47, 7.91], "O81": [9.32, 6.28, 4.77], "O82": [10.85, 4.12, 3.88], "O85": [8.22, 8.74, 5.18], "O87": [-0.65, 9.16, 6.95], "O90": [1.18, 3.45, 0.3], "Si92": [2.23, 2.26, 0.21], "Si94": [9.26, 2.95, -0.09], "Si99": [3.39, 4.28, 7.59], "Si106": [0.62, 5.74, 7.67], "B108": [10.26, 1.53, 9.24]}}]}